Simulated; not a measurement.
{"material": "amorphous Zr₄₅Hf₂₇Ta₁₇Al₁₁ oxide", "family": "amorphous high-κ oxides", "design": {"base": "Zr", "second": "Hf", "second_percent": 27, "third": "Al", "third_percent": 11, "fourth": "Ta", "fourth_percent": 17, "nitrogen": 0}, "nominal_atomic_percent": {"Al": 3.63, "Hf": 8.91, "O": 67.0, "Ta": 5.61, "Zr": 14.85}, "method": "One cell of this glass, which learned potentials quenched from the melt and DFT then relaxed. One cell's values scatter about the glass's. Springs kept the hot anions from pairing. So fast a quench leaves more disorder than a real glass has, and the composition may really crystallise or unmix. VASP then calculated the cells in r²SCAN+rVV10 at one k-point, without spin. A cell counts as relaxed if no force is over 0.15 eV/Å. A learned potential proposes how the ions follow a strain or a field, and directions in which it slides are pinned. That can leave one cell's modulus a fifth too high. The moduli are Voigt's averages, an upper bound. Neighbours are counted within 1.32 times the cation's usual distance to its three nearest anions, and their means are over the cations. The mean bond length averages each kind of bond's median. The formation energy is from the elements' crystals and molecules, whose runs had their own cutoff and k-meshes, with no correction. The electrons' responses are plain r²SCAN's. The spectrum is of independent electrons on a finer mesh, with the empty bands raised by HSE06's shift. Tauc's line is fitted where α is 30,000 to 200,000 per cm, and no gap is given where it ends well below the cells' lowest transitions. The index is at 633 nm, from ε∞ in a finite field, with that spectrum's dispersion.", "check_against_measurements": {"summary": "Against measurements on dense films and bulk glasses of oxides and oxynitrides, this method's mean error, and its root-mean-square error in a change, were: density 1% low and 5% (45 cases); Young's modulus 18% low and 21% (29 cases); index 1% high and 3% (34 cases); dielectric constant κ 3% low and 37% (76 cases); Tauc gap 13% low and 23% (31 cases, and 1 with no value). Over amorphous materials of all sorts, they were 1% high and 2% for 50 bond lengths, and 1% high and 13% for 53 coordination numbers. No formation energy or thermal conductivity was compared.", "properties": {"density": {"bar": "met", "least_change_taken_as_resolved": "12%"}, "Young's modulus": {"bar": "missed, with an error in a change of 21% (23% among films), against a bar of 11% and 64% for predicting no change", "least_change_taken_as_resolved": "26%"}, "refractive index": {"bar": "missed, with an error in a change of 4.1% among films, against a bar of 3.5% and 19% for predicting no change", "least_change_taken_as_resolved": "7%"}, "dielectric constant κ": {"bar": "missed, with an error in a change of 37% (45% among films), against a bar of 15% and 90% for predicting no change", "least_change_taken_as_resolved": "57%"}, "Tauc gap": {"bar": "missed, with an error in a change of 23%, against a bar of 9% and 39% for predicting no change", "least_change_taken_as_resolved": "26%"}, "mean bond length": {"bar": "missed, with an error in a change of 2.7% among films, against a bar of 2% and 22% for predicting no change", "least_change_taken_as_resolved": "4%"}, "mean coordination number": {"bar": "missed, with an error in a change of 13% (15% among films), against a bar of 10% and 69% for predicting no change", "least_change_taken_as_resolved": "17%"}}}, "known_limit": "In the comparison with measurements, five of nine films with much La or Zr had a calculated κ of 1.6 to 1.8 times the measured one, though two of LaLuO₃ had a third too little. So a rise in κ that comes from adding either may not be real.", "atoms_in_the_cell": {"Al": 3, "Hf": 9, "O": 65, "Ta": 5, "Zr": 15}, "density_g_per_cm3": 7.099, "youngs_modulus_gpa": 131.913, "mean_coordination": 6.188, "mean_bond_length_angstrom": 2.077, "formation_energy_ev_per_atom": -3.509, "bulk_modulus_gpa": 112.596, "shear_modulus_gpa": 50.551, "failures": [], "structure_from_the_learned_potential": {"cubic_cell_side_angstrom": 10.551, "positions_angstrom": {"Al": [[2.153, 2.275, 5.526], [5.601, 4.09, 4.471], [0.44, 8.751, 0.155]], "Hf": [[6.164, 9.064, 3.184], [0.962, 5.974, 9.839], [7.002, 1.204, 5.067], [0.08, 2.324, 9.35], [1.086, 6.233, 4.764], [10.485, 4.303, 6.954], [9.832, 0.99, 3.683], [8.861, 4.501, 3.741], [6.484, 8.669, 7.017]], "O": [[7.178, 4.74, 5.045], [8.861, 0.752, 1.878], [5.775, 2.505, 3.781], [1.647, 9.328, 1.336], [8.343, 8.146, 6.037], [8.52, 2.539, 4.071], [0.827, 1.126, 5.188], [0.426, 9.105, 6.292], [7.134, 9.707, 9.903], [7.159, 1.752, 0.145], [3.019, 10.061, 9.026], [5.812, 10.346, 1.738], [9.573, 6.667, 9.512], [7.403, 5.771, 0.11], [2.94, 5.815, 5.769], [1.758, 4.587, 0.671], [8.851, 1.119, 8.982], [0.016, 9.622, 3.703], [6.918, 2.564, 6.659], [7.538, 4.499, 2.206], [5.752, 8.123, 5.238], [1.106, 8.036, 9.137], [7.483, 7.431, 8.323], [3.221, 2.793, 1.785], [2.831, 0.276, 3.31], [9.186, 8.767, 0.566], [0.096, 0.283, 10.533], [5.385, 0.081, 4.314], [3.974, 5.861, 1.007], [5.042, 5.522, 3.658], [3.615, 8.206, 0.065], [9.8, 6.553, 4.059], [2.128, 5.653, 3.095], [7.485, 7.544, 3.033], [9.855, 2.528, 7.378], [1.087, 0.969, 8.07], [3.123, 0.955, 6.257], [7.815, 10.103, 3.809], [3.197, 8.541, 6.304], [5.27, 5.858, 7.396], [2.044, 2.169, 10.058], [7.063, 3.669, 8.962], [4.513, 7.852, 2.828], [8.916, 0.628, 5.581], [2.206, 7.949, 4.026], [5.08, 0.93, 8.988], [0.851, 7.078, 0.955], [0.734, 1.92, 2.465], [4.773, 3.828, 6.019], [0.623, 6.351, 6.791], [6.235, 7.833, 0.715], [3.816, 0.586, 0.809], [5.082, 8.604, 8.438], [0.489, 4.269, 8.904], [2.786, 5.957, 8.712], [2.084, 3.461, 6.873], [0.179, 4.354, 4.962], [10.331, 4.303, 2.431], [9.37, 9.316, 8.389], [4.009, 3.433, 8.705], [6.74, 0.061, 6.898], [8.774, 5.363, 7.146], [9.342, 3.241, 0.137], [2.524, 3.195, 4.127], [5.566, 3.971, 0.794]], "Ta": [[8.636, 0.167, 0.181], [1.59, 3.824, 2.573], [7.547, 3.666, 0.349], [3.661, 4.743, 7.271], [7.835, 7.584, 10.164]], "Zr": [[1.956, 9.841, 5.06], [3.642, 3.941, 0.148], [4.967, 9.732, 10.35], [5.863, 5.991, 1.734], [1.867, 0.765, 1.205], [2.698, 7.495, 1.757], [3.065, 8.187, 8.345], [8.992, 8.405, 4.147], [10.033, 0.243, 7.147], [6.861, 1.58, 8.473], [9.666, 7.558, 7.545], [4.093, 7.147, 4.753], [4.535, 1.174, 2.736], [6.914, 4.634, 7.089], [3.105, 1.352, 8.293]]}}, "structure_relaxed_by_dft": {"cubic_cell_side_angstrom": 10.536, "positions_angstrom": {"Al": [[2.155, 2.264, 5.511], [5.592, 4.08, 4.476], [0.445, 8.749, 0.17]], "Hf": [[6.153, 9.063, 3.191], [0.949, 5.966, 9.831], [6.999, 1.215, 5.064], [0.084, 2.329, 9.326], [1.101, 6.257, 4.77], [10.484, 4.29, 6.924], [9.806, 0.989, 3.674], [8.849, 4.527, 3.735], [6.481, 8.656, 7.014]], "O": [[7.164, 4.753, 5.035], [8.846, 0.768, 1.861], [5.786, 2.512, 3.765], [1.658, 9.309, 1.351], [8.32, 8.143, 6.036], [8.524, 2.55, 4.074], [0.817, 1.13, 5.179], [0.401, 9.07, 6.273], [7.132, 9.67, 9.898], [7.145, 1.739, 0.109], [3.0, 10.04, 9.026], [5.802, 10.336, 1.733], [9.557, 6.649, 9.496], [7.395, 5.759, 0.123], [2.918, 5.781, 5.746], [1.742, 4.572, 0.68], [8.848, 1.117, 8.949], [0.025, 9.61, 3.692], [6.927, 2.587, 6.641], [7.523, 4.498, 2.207], [5.749, 8.146, 5.229], [1.101, 8.025, 9.136], [7.447, 7.374, 8.308], [3.192, 2.777, 1.786], [2.825, 0.278, 3.307], [9.182, 8.75, 0.571], [0.108, 0.26, 10.518], [5.383, 0.102, 4.312], [3.969, 5.84, 1.016], [5.031, 5.512, 3.669], [3.612, 8.181, 0.071], [9.78, 6.542, 4.069], [2.103, 5.651, 3.086], [7.468, 7.523, 3.04], [9.856, 2.517, 7.349], [1.079, 0.95, 8.06], [3.11, 0.937, 6.248], [7.813, 10.099, 3.789], [3.179, 8.516, 6.309], [5.235, 5.918, 7.297], [2.044, 2.175, 10.034], [7.057, 3.696, 8.944], [4.517, 7.83, 2.839], [8.902, 0.613, 5.567], [2.219, 7.935, 4.025], [5.072, 0.917, 8.959], [0.847, 7.066, 0.961], [0.723, 1.922, 2.466], [4.781, 3.814, 6.031], [0.636, 6.331, 6.795], [6.225, 7.817, 0.72], [3.811, 0.596, 0.798], [5.079, 8.611, 8.432], [0.487, 4.266, 8.879], [2.786, 5.943, 8.698], [2.08, 3.446, 6.864], [0.218, 4.355, 4.929], [10.291, 4.304, 2.406], [9.331, 9.283, 8.396], [4.017, 3.435, 8.691], [6.752, 0.068, 6.898], [8.778, 5.362, 7.109], [9.324, 3.209, 0.132], [2.555, 3.183, 4.121], [5.553, 3.933, 0.793]], "Ta": [[8.629, 0.168, 0.164], [1.57, 3.821, 2.581], [7.524, 3.666, 0.345], [3.64, 4.736, 7.26], [7.828, 7.577, 10.146]], "Zr": [[1.949, 9.829, 5.051], [3.63, 3.926, 0.153], [4.958, 9.711, 10.342], [5.861, 5.99, 1.746], [1.869, 0.759, 1.216], [2.696, 7.473, 1.774], [3.068, 8.162, 8.356], [8.98, 8.394, 4.147], [10.003, 0.237, 7.144], [6.844, 1.592, 8.447], [9.651, 7.534, 7.527], [4.11, 7.123, 4.775], [4.53, 1.191, 2.733], [6.904, 4.669, 7.074], [3.096, 1.34, 8.288]]}}, "run_times": ["melt and quench on the learned potential PET-MAD-S 1.6 (with VASP's single points, to correct its pressure), 6 runs (97 to 103 atoms): 5,214 to 7,336 s each on 4 vCPUs (AMD EPYC).", "r²SCAN+rVV10 relaxation in VASP, 6 runs (97 to 103 atoms): 253 to 852 s each on 16 vCPUs (AMD EPYC, Intel Xeon).", "r²SCAN response to a field in VASP, 4 runs (97 to 103 atoms): 1,366 to 2,378 s each on 16 vCPUs (AMD EPYC).", "r²SCAN response to a field in VASP (again, by damped steps, as the Born charges had missed their sum rule) (103 atoms): 2,064 s on 16 vCPUs (AMD EPYC).", "r²SCAN+rVV10 force constants in VASP, 4 runs (97 to 103 atoms): 343 to 757 s each on 16 vCPUs (AMD EPYC, Intel Xeon).", "r²SCAN+rVV10 elastic constants in VASP, 6 runs (97 to 103 atoms): 555 to 1,527 s each on 16 vCPUs (AMD EPYC, Intel Xeon).", "HSE06 levels in VASP, 4 runs (97 to 103 atoms): 193 to 303 s each on 16 vCPUs (AMD EPYC, Intel Xeon).", "r²SCAN optical spectrum in VASP, 4 runs (97 to 103 atoms): 332 to 689 s each on 16 vCPUs (AMD EPYC, Intel Xeon)."]}